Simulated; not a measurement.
{"formula": "Ba3MnUS6", "space_group": "R-3c", "property": "magnetic ground state among collinear orders", "method": {"name": "r²SCAN+rVV10", "program": "dft", "known_error": "On compounds of Ce, Yb and the actinides in our tests, it told rightly whether a magnet has a net moment or is an antiferromagnet in 29 of 41, and gave moments to 30 of 43 that have no magnetic order."}, "notes": ["The moments are spins alone, and a site's is that within a sphere whose radius is about 0.4 of its atom's shortest bond.", "The values with spin–orbit coupling rest on a further run, with no atom moved and the spins started along c. All the others leave it out.", "A partly filled 5f shell has several states in r²SCAN, and a calculation can end in one that is up to 0.1 eV per atom above the lowest, with another gap and another ranking of the magnetic orders.", "The moments on uranium are the spins alone, without the orbital moment, which opposes the spin and is usually as large or larger. The real moments on uranium, and their order, may be quite different, or they may vanish.", "r²SCAN puts the filled 5f levels of uranium too high and the empty ones too low, so the real gap may be much wider than r²SCAN's.", "With spin–orbit coupling a gap in r²SCAN+rVV10 is usually too narrow, so it needn't be nearer the real one than the gap without."], "caution": "Some of these results are doubtful; see the notes after them.", "values": {"magnetic_order": "antiferromagnetic", "kind_of_order_is_decided_in_this_method": false, "net_moment_μB_per_formula_unit": 0.0, "site_moments_μB": {"Mn": [4.29, -4.29], "U": [1.8, -1.8], "S": [0.05, -0.05]}, "with_spin_orbit": {"sizes_of_spin_moments_μB": {"Mn": 4.28, "U": 1.7}}, "without_it_on_the_same_k_points": {"sizes_of_spin_moments_μB": {"Mn": 4.29, "U": 1.81}}, "list_of_orders": [{"order": "the ground state's order (spins opposed in all of the Mn–U pairs at 3.41 Å, 1/3 at 7.04 Å and 2/3 of the Mn–Mn pairs at 7.31 Å)", "energy_meV_per_magnetic_atom": -91}, {"order": "Mn opposed to U (spins opposed in all of the Mn–U pairs at 3.41 Å, all at 7.04 Å and none of the Mn–Mn pairs at 7.31 Å)", "energy_meV_per_magnetic_atom": -89}, {"order": "spins opposed in half of the Mn–U pairs at 3.41 Å, half at 7.04 Å and 1/3 of the Mn–Mn pairs at 7.31 Å", "energy_meV_per_magnetic_atom": -75}, {"order": "parallel spins", "energy_meV_per_magnetic_atom": 0}]}, "structure": {"cell": {"a": 12.041, "c": 13.624}, "sites": [["Ba", "18e", 0.3802, 0, 0.25], ["Mn", "6b", 0, 0, 0], ["U", "6a", 0, 0, 0.25], ["S", "36f", 0.0258, 0.1805, 0.3825]], "relaxed_in": "r²SCAN+rVV10", "starting_structure": "a calculated one from the Materials Project"}, "ground_state": {"method": "r²SCAN+rVV10", "program": "dft", "energy_above_hull_meV_per_atom": 0}, "notes_on_the_results": {"notes": ["By their coarse meshes of k-points, the list's energies can be several meV off.", "The magnetic order is undecided, since the states that were compared may fill their orbitals differently. The values are for the one that ends lowest. Spins are opposed in all of the Mn–U pairs at 3.41 Å.", "This is the lowest state found from 12 collinear starts. The list's distances and energies, per Mn or U atom, are from rougher runs with fewer k-points, on the structure relaxed from parallel spins. With the two compared states relaxed and with the full k-points, this state lies 44 meV per Mn or U atom below parallel spins. The list leaves out further states, from −74 up. In the list, the state at 0 is a metal.", "The starting structure's symmetry leaves electrons in a partly filled degenerate level, which this order's lower symmetry splits. Parallel spins weren't found with it split alike, so the difference between the two isn't a coupling of spins alone.", "The ground state's band edges weren't searched for again with spin–orbit coupling, so its gap with that may be too wide."]}}